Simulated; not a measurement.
{"formula": "Zr3Ni4Al2", "space_group": "C2/m", "property": "optical response and colour of a metal", "method": {"name": "r²SCAN", "program": "dft", "known_error": "In our tests on 21 metals, its reflectance near 633 nm missed the measured one by 4 percentage points in the median, but by 19 to 28 in copper, TiN and AuAl₂, and in an earlier test by 38 in VN."}, "notes": ["The spectrum is that of independent particles, without local fields or spin–orbit coupling. The free electrons' damping isn't calculated, but taken as 0.1 eV. The transitions between bands are smeared by 0.1 eV, and their lifetimes, which would smooth peaks and dips, are left out.", "A reflectance is a flat surface's at normal incidence, and the colour is that of its mirror reflection in daylight. They and ε are means over polarisations. The film is free-standing and has that mean ε, and the sunlight is AM1.5G. The sphere is far smaller than the wavelength, and a value for a range is a mean over photon energy.", "The lowest plasmon is taken as the first energy at which ε₁ rises through zero with an ε₂ under 2, or under 5 if that zero is sharp. The strongest peak of energy loss can lie far higher. Over 8 eV ε₁ often grazes zero, so the plasmon can be many eV wide, and another zero could have counted. Its energy hasn't been tested against measurement."], "structure": {"cell": {"a": 8.903, "b": 4.033, "c": 7.848, "beta": 94.57}, "sites": [["Zr", "2a", 0, 0, 0], ["Zr", "4i", 0.3709, 0, 0.6109], ["Ni", "4i", 0.0814, 0, 0.632], ["Ni", "4i", 0.2842, 0, 0.9106], ["Al", "4i", 0.3248, 0, 0.2147]], "relaxed_in": "r²SCAN", "starting_structure": "a calculated one from the Alexandria database"}, "values": {"unscreened_plasma_energy_of_free_electrons_eV": 3.28, "least_unscreened_plasma_energy_over_polarisations_eV": 2.61, "polarisation_of_plasmon_and_onset": "in the direction in which the crystal conducts best", "lowest_plasmon_eV": 15.46, "interband_onset_eV": null, "reflectance_percent": {"450 nm": 49, "550 nm": 54, "633 nm": 56, "650 nm": 56}, "permittivity_at_633_nm": {"ε1": -2.8, "ε2": 20}, "interband_ε2": {"0.5 eV": 80, "0.75 eV": 58, "1 eV": 38, "1.25 eV": 31, "1.5 eV": 27, "2 eV": 19, "3 eV": 13, "5 eV": 8.5}, "plasmonic_quality_−ε1/ε2_at_633_nm": 0.14, "colour_CIELAB": {"L*": 78, "a*": 1, "b*": 5, "C*": 5}, "sunlight_absorbed_by_an_opaque_piece_percent": 41, "daylight_through_a_10_nm_film_percent": 25, "width_of_hyperbolic_range_eV": 0.0, "absorption_of_a_small_sphere_in_water_um2_per_um3": {"400 to 700 nm": 16, "700 to 1350 nm": 5.1}, "mean_interband_ε2_from_800_to_2500_nm": 44}, "ground_state": {"method": "r²SCAN", "program": "dft", "energy_above_hull_meV_per_atom": 88, "magnetic_order": "none"}, "notes_on_the_results": {"notes": ["The free electrons' plasma energy is 3.28 eV (4.0 along b, 3.1 at 37° from a and 2.6 at 42° from c). The plasmon is given for light polarised in the direction in which the crystal conducts best. That polarisation's ε₁ first rises through zero at 2.57 eV, but with an ε₂ of 11 that is too damped to count as a plasmon. The lowest zero that is sharp, or has little loss, is the plasmon at 15.46 eV.", "For light polarised in the direction in which the crystal conducts best, the ε₂ of the transitions between bands is already over 1 at 0.3 eV, the lowest energy that is looked at, so no onset is given. A clear window, in which it stays under 1 just above the plasmon, is looked for only where the plasmon lies under 5 eV.", "At 633 nm, by axis, ε is −5.4 + 25i nearly perpendicular to the bc plane, −1.6 + 19i at 7° from c and −1.5 + 15i along b. Depending on the polarisation, the reflectance runs from 51 to 61%, a contrast of 10 points.", "The absorption of a small sphere of it in water has no strong, clear peak between 0.5 and 5 eV, but rises to 59 μm² per μm³ by 5 eV. The sphere's plasmon needs ε₁ near −3.5 and a small ε₂.", "From 2.45 eV to 3.53 eV, ε₁ is negative for one polarisation and positive for another, and that is the widest of several such stretches. But to count as hyperbolic it has to be larger in size than ε₂ in both, and no such range is 0.05 eV wide. Within that stretch it comes nearest at 2.76 eV, where ε is −4.5 + 17i at 40° from a and 2.0 + 11i along b."]}, "run_times": {"this_property": ["r²SCAN single point with independent-particle optics (9 atoms, 450 k-points, 225-point k-mesh for the optics, 137 bands, k·p interpolation between the k-points): 3.6 min on 4 vCPUs (Intel Xeon)."]}}